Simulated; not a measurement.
{"formula": "CsAu2AsSe4", "space_group": "I222", "property": "spin–orbit splittings at the band edges", "method": {"name": "r²SCAN with spin–orbit coupling", "program": "dft", "known_error": "In our tests on 11 semiconductors with no atom heavier than tellurium, r²SCAN's split-off energies were typically 5% under the measured ones (in Carrier and Wei, arXiv:cond-mat/0403409), while its gaps are usually too narrow, and its spin splittings have had only one test against measurement (Sakano et al., arXiv:1205.3005)."}, "notes": ["The bands, and so the gap, were made self-consistent with spin–orbit coupling, with no atom moved.", "Coordinates of k are in the reciprocal axes of the conventional cell."], "caution": "The crystal's structure or ground state is in some doubt; see the notes after the results.", "structure": {"cell": {"a": 6.475, "b": 8.412, "c": 9.067}, "sites": [["Cs", "2a", 0, 0, 0], ["Au", "4j", 0, 0.5, 0.1667], ["As", "2c", 0, 0, 0.5], ["Se", "8k", 0.1974, 0.1692, 0.3479]], "relaxed_in": "r²SCAN+rVV10", "starting_structure": "a calculated one from the Alexandria database"}, "values": {"r²SCAN_gap_without_the_coupling_eV": 0.99, "r²SCAN_gap_with_the_coupling_eV": 0.94, "valence_top_at": "near k = (0.08, 0, 1)", "conduction_bottom_at": "near k = (0.03, 0, 1)", "valence_spin_splitting_meV": 50, "valence_spin_splitting_coefficient_α_eV_Å": 0.32, "conduction_spin_splitting_meV": 8, "conduction_spin_splitting_coefficient_α_eV_Å": 0.13}, "ground_state": {"method": "r²SCAN+rVV10", "program": "dft", "energy_above_hull_meV_per_atom": 57, "magnetic_order": "none"}, "notes_on_the_results": {"notes": ["Without the coupling, neither edge is a threefold level that lies clear of the other bands, so no split-off energy is given.", "Spins at the valence edge: the band's two branches lie 50 meV apart. The edge lies 0.081 Å⁻¹ from the zone-boundary point k = (0, 0, 1), where time reversal makes them meet, and 15 meV higher than the band there. Near that point they part by 2αk, with a linear coefficient α of 0.32 eV Å along [1 0 0] and 0.20 across it. The spins point towards the point or away from it, in a radial pattern, one way where k lies along [0 1 0] and the other way where it lies across that. Their component along any one axis makes up at most 59% of their squared length, with each direction of k weighted by its splitting squared. Rashba's pattern makes up 0% of the spins' squared length, with the same weights.", "Spins at the conduction edge: the band's two branches lie 7.6 meV apart. The edge lies 0.030 Å⁻¹ from the zone-boundary point k = (0, 0, 1), where time reversal makes them meet, and 1.8 meV lower than the band there. Near that point they part by 2αk, with a linear coefficient α of 0.13 eV Å across [0 1 0] and next to nothing along it. The spins turn the opposite way to k as k goes round the point, in Dresselhaus's pattern. Their component along any one axis makes up at most 55% of their squared length, with each direction of k weighted by its splitting squared. Rashba's pattern makes up 0% of the spins' squared length, with the same weights.", "The remaining notes are on the crystal's structure and ground state.", "At its size, the gap in r²SCAN+rVV10 is typically 20 to 40% too narrow, by our tests, and can be under half the real one."]}, "run_times": {"this_property": ["r²SCAN single point, 2 runs (8 atoms): 16 s (45 k-points) and 32 s (144 k-points) on 4 vCPUs (Intel Xeon).", "r²SCAN single point with band energies (8 atoms, 96 k-points, bands at 107 k-points): 16 s on 16 vCPUs (Intel Xeon).", "r²SCAN single point with band energies (8 atoms, 96 k-points, bands at 4 k-points): 25 s on 4 vCPUs (Intel Xeon).", "r²SCAN+SOC single point with band energies (8 atoms, 72 k-points, with a search for the band edges over many further k-points): 67 s on 16 vCPUs (Intel Xeon).", "Together these used 27 vCPU-minutes."]}}